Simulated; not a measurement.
{"film": "amorphous AlN", "guest": "Sr", "method": "Plane-wave PAW DFT in our DFT code, at Γ, in fixed periodic cells with one added atom of the guest. Many starts were proposed by a learned potential, and r²SCAN found every structure here, with a cutoff of 330 eV, coarse grids and a held total spin. Energies are single points at those structures, with a free spin and the program's search for lower electronic states, in r²SCAN, r²SCAN+rVV10 and PBEsol at 570 eV, and in HSE06 and DD-PBE0 at 510 eV. (The cutoffs are smooth, and the program's warnings quote their upper ends, 10% higher.) Another method may prefer another site, spin or path than r²SCAN's. DD-PBE0 is PBE0 with 1/ε∞ of exact exchange, here 0.23. A full shell with a wide gap was tested for a magnetic state only in r²SCAN. There is no spin–orbit coupling, and no thermal or zero-point term. A cell's highest filled and lowest empty Kohn–Sham levels are given where they lie at the guest, shifted for its images, which can put them outside the gap.", "cells": "The film is modelled by 6 periodic cells, with no surface, which were chosen from 12 for a low energy and a wide gap. First the learned potential PET-MAD-S 1.6 quenched them from the melt at a median rate of about 100 K/ps, with springs to keep hot anions from pairing. r²SCAN, in an earlier build of our DFT code, then aged each by keeping whichever of over 100 local disturbances lowered it, and r²SCAN+rVV10 relaxed it to zero stress. This record uses 3 of them.", "check_against_measurements": "We found no measured energy of solution or charge level to check these against. Ten ions' bonds in silica, two silicate glasses and As₂Se₃ were a mean of 3.7% from those in X-ray absorption, and mostly too long, which missed our mark of 3%. The measured ions have compensating charges nearby, which these lack, and six are in a glass of another composition.", "known_errors": "Cells scatter by a median 0.14 eV, and in 10 trials another seed's first search moved the stablest energy by a mean of 0.15 eV (each about 6% of a typical one), and at worst by 0.65 eV. In cells four times as large, 9 energies at charge +1 moved by a mean of 0.02 eV (about 1%), 16 at +2 by 0.10 eV (2%), and 10 at higher charges by 0.25 eV (5%), and at worst by 0.53 eV. About a tenth of charged sites have a potential that is centred away from the guest, and can be further off. VASP's r²SCAN, at the same structures, differed from 21 energies of solution by a mean of 0.04 eV (1.5%). A search twice as hard found a site over 0.1 eV lower for 16 of 81 charges, and ended that much higher for 3. Real films have rarer and deeper sites, and other defects, than a few small cells do, and their density may differ.", "film_alone": {"atoms_in_a_cell": {"Al": 54, "N": 54}, "density_g_per_cm3": 3.11, "r²SCAN_permittivity_at_Γ_as_a_median_of_three_cells": {"static": 9.71, "optical": 4.26}, "gap_at_Γ_eV": {"r²SCAN": 2.81, "r²SCAN+rVV10": 2.77, "PBEsol": 2.27, "HSE06": 3.54, "DD-PBE0": 4.12}}, "definitions": "An energy of solution is that of moving one atom from its own crystal (fcc Sr, relaxed in each semilocal method on a dense mesh), or from the vacuum, to the lowest site found in a cell. Any electrons go to or from the middle of that method's gap. A real contact sets another Fermi level, and each eV higher adds the charge × 1 eV, so a negative energy needn't mean that the metal dissolves. A charge is the whole cell's, and needn't be the guest's oxidation state. Its images are corrected by Kumagai and Oba's scheme. Charges from 0 to +2 were tried. A learned potential relaxed over 100 starts in a cell, in its voids and its bonds, and at each charge r²SCAN relaxed the lowest few and some others. The guest replaces no atom, so a slow reaction with the film could end lower. A charge has values only if r²SCAN leaves no loose electron, hole or spin in the film in at least half of the cells, though the film's own bonds may take up or give a pair of electrons. A level under 0 or over the gap lies in a band. Two of the film's atoms count as bonded up to 0.33 Å over their covalent radii's sum, unless both are Si, Ge, B or P and they share two or more N, O or C neighbours. A bond is listed as broken or made only if their distance also changes by over 0.5 Å, and a metal's contacts with metals, Si or Ge aren't listed.", "stablest_charge_at_mid-gap": {"r²SCAN": "+2", "r²SCAN+rVV10": "+2", "PBEsol": "+2", "HSE06": "+2", "DD-PBE0": "+2"}, "its_mean_energy_of_solution_eV": {"from_its_crystal": {"r²SCAN": 0.23, "r²SCAN+rVV10": -0.1, "PBEsol": -0.43}, "from_the_free_atom": {"r²SCAN": -1.6, "r²SCAN+rVV10": -2.08, "PBEsol": -2.24, "HSE06": -1.71, "DD-PBE0": -1.72}}, "mean_charge_levels_over_the_valence_edge_eV": {"r²SCAN": {"+2/0": 1.86}, "r²SCAN+rVV10": {"+2/0": 1.86}, "PBEsol": {"+2/0": 1.69}, "HSE06": {"+2/0": 2.44}, "DD-PBE0": {"+2/0": 2.73}}, "methods_agree_on": {"the_stablest_charge": true, "the_sign_from_its_crystal": false, "the_sign_from_the_free_atom": true}, "by_charge": {"0": {"mean_from_its_crystal_eV": {"r²SCAN": 1.13, "r²SCAN+rVV10": 0.86, "PBEsol": 0.69}, "mean_from_the_free_atom_eV": {"r²SCAN": -0.69, "r²SCAN+rVV10": -1.12, "PBEsol": -1.13, "HSE06": -0.38, "DD-PBE0": -0.38}, "r²SCAN_lowest_sites": {"cell 1": {"from_its_crystal_eV": 1.78, "film's_bonds_changed": {"broken": {"Al–N": 7}, "made": {"Al–N": 6}}, "neighbours_Å": "N 2.34, N 2.55, N 2.65, N 2.66, N 2.78, N 2.78, Al 2.78, Al 2.87, N 2.90", "cell's_moment_μB": 0, "atoms_within_3.6_Å_of_the_guest_xyz": "N 1.97 1.03 -0.74; N -1.87 -0.63 -1.61; N -0.28 1.93 1.79; N 0.52 -0.99 2.41; N -0.75 2.26 -1.43; N -2.31 -0.54 1.45; Al -1.13 -1.90 1.69; Al -1.07 0.78 -2.55; N -0.69 -2.82 0.04; Al 1.06 2.59 -1.15; Al -3.05 -0.04 -0.17; Al 2.22 -0.04 -2.14; Al -1.99 1.35 1.97; Al 0.73 0.91 2.93; N 0.59 0.26 -3.10; Al 2.36 -1.27 1.74; Al -1.50 -2.51 -1.63; Al 2.92 1.83 0.64"}, "cell 2": {"from_its_crystal_eV": 0.63, "film's_bonds_changed": {"broken": {"Al–N": 9}, "made": {"Al–N": 8}}, "neighbours_Å": "N 2.44, N 2.66, N 2.72, N 2.74, N 2.88, N 2.92, N 2.92, Al 3.03, Al 3.06, N 3.23", "guest's_Bader_charge_e": 1.48, "cell's_moment_μB": 0, "atoms_within_3.6_Å_of_the_guest_xyz": "N 1.10 -1.93 1.01; N -0.53 1.01 -2.40; N 1.61 -1.04 -1.93; N -2.06 -1.76 0.35; N -2.40 1.22 1.01; N 2.88 0.27 0.41; N 0.11 2.12 2.01; Al -0.79 -2.83 -0.75; Al 0.16 -0.74 -2.94; Al 2.04 1.42 1.78; Al -3.17 -0.24 -0.02; Al 0.48 2.58 -1.84; Al 0.94 -1.28 2.78; Al 2.81 0.30 -1.51; N -0.86 -0.68 3.03; Al -1.35 1.08 2.72; Al -1.24 2.89 0.86; N -1.17 -2.00 -2.48; Al 2.96 -1.54 0.82; N 2.24 2.06 -1.74; Al -2.28 1.79 -2.07; Al -1.96 -1.97 2.28"}, "cell 3": {"from_its_crystal_eV": 1.0, "film's_bonds_changed": {"broken": {"Al–N": 7}, "made": {"Al–N": 6}}, "neighbours_Å": "N 2.35, N 2.44, N 2.64, N 2.72, N 2.75, N 2.94, Al 3.01, N 3.03, Al 3.15", "guest's_Bader_charge_e": 1.44, "cell's_moment_μB": 0, "atoms_within_3.6_Å_of_the_guest_xyz": "N 0.16 -1.45 -1.84; N -1.11 2.12 -0.48; N 1.59 -2.00 0.66; N 0.08 -0.47 2.68; N 1.56 1.85 1.31; Al 0.43 -2.77 -0.54; Al -0.12 2.69 0.96; N -2.56 0.05 1.45; Al 1.79 0.24 2.41; N -0.91 -2.77 0.83; Al 0.41 -2.23 2.07; Al -2.48 -1.79 0.77; Al -1.40 0.65 2.76; Al -2.80 1.55 0.21; Al -1.56 -1.76 -2.26; Al 0.79 -0.32 -3.15; Al -0.05 2.65 -1.98; Al 3.08 -1.39 -0.03; Al 2.69 2.06 -0.18; N -0.09 1.29 -3.15; N 3.46 0.30 -0.59"}}}, "+2": {"mean_from_its_crystal_eV": {"r²SCAN": 0.23, "r²SCAN+rVV10": -0.1, "PBEsol": -0.43}, "mean_from_the_free_atom_eV": {"r²SCAN": -1.6, "r²SCAN+rVV10": -2.08, "PBEsol": -2.24, "HSE06": -1.71, "DD-PBE0": -1.72}, "r²SCAN_lowest_sites": {"cell 1": {"from_its_crystal_eV": 0.35, "charge_correction_in_that_eV": 0.65, "film's_bonds_changed": {"broken": {"Al–N": 5}, "made": {"Al–N": 3}}, "neighbours_Å": "N 2.50, N 2.61, N 2.61, N 2.63, N 2.64, N 2.78, Al 2.79, N 2.89, N 3.06", "guest's_Bader_charge_e": 1.45, "cell's_moment_μB": 0, "atoms_within_3.6_Å_of_the_guest_xyz": "N 1.68 -1.68 -0.78; N 1.07 2.37 -0.21; N -1.04 -1.56 1.82; N 0.34 0.42 -2.57; N -1.79 -1.58 -1.12; N -0.58 1.44 2.30; Al -1.90 0.04 2.05; N 2.28 0.15 1.77; Al -1.22 -2.61 0.37; Al -0.17 2.83 1.12; Al 0.47 2.27 -1.99; Al 2.67 1.41 0.43; N -2.93 0.65 0.60; Al 2.19 -0.48 -2.10; Al -0.98 -0.96 -2.75; Al 2.38 -1.69 0.96; Al 1.04 0.94 3.08; Al -3.38 -0.84 -0.47"}, "cell 2": {"from_its_crystal_eV": -0.3, "charge_correction_in_that_eV": 0.73, "film's_bonds_changed": {"broken": {"Al–N": 8}, "made": {"Al–N": 7}}, "neighbours_Å": "N 2.49, N 2.63, N 2.79, N 2.83, N 2.83, N 2.84, N 2.89, Al 2.89, Al 3.00, N 3.24", "guest's_Bader_charge_e": 1.48, "cell's_moment_μB": 0, "atoms_within_3.6_Å_of_the_guest_xyz": "N 0.98 -2.11 0.89; N -0.54 0.90 -2.41; N 1.63 -1.15 -1.94; N -2.40 1.12 0.99; N 0.11 2.01 1.98; N -2.10 -1.87 0.38; N 2.86 0.15 0.39; Al -0.71 -2.73 -0.62; Al 2.04 1.31 1.77; Al 0.18 -0.86 -2.95; Al 0.43 2.46 -1.89; Al -1.26 2.78 0.86; Al 0.89 -1.40 2.73; Al 2.80 0.21 -1.53; Al -3.18 -0.35 -0.03; Al -1.35 0.99 2.74; N -0.88 -0.79 3.01; N -1.11 -2.12 -2.42; Al 2.93 -1.67 0.76; N 2.22 2.07 -1.69; Al -2.31 1.64 -2.13"}, "cell 3": {"from_its_crystal_eV": 0.64, "charge_correction_in_that_eV": 0.78, "film's_bonds_changed": {"broken": {"Al–N": 11}, "made": {"Al–N": 11}}, "neighbours_Å": "N 2.66, N 2.69, N 2.69, N 2.82, N 2.91, Al 3.00, N 3.00, N 3.03, Al 3.10", "guest's_Bader_charge_e": 1.54, "cell's_moment_μB": 0, "atoms_within_3.6_Å_of_the_guest_xyz": "N 0.09 2.13 1.59; N -0.41 -0.47 -2.62; N -2.49 0.41 0.95; N -0.12 -2.15 1.83; N 2.54 -1.39 0.33; Al 1.72 -1.53 1.91; N 1.47 0.19 2.61; N -0.55 2.60 -1.45; Al 2.02 1.69 1.64; Al -1.78 -2.41 0.81; Al -0.16 1.38 -2.78; Al -0.21 0.96 3.10; Al 0.63 -2.09 -2.49; Al -0.23 3.34 0.28; Al -2.25 -0.95 -2.39; N 0.72 -3.19 -1.06; N -2.25 -2.35 -1.16"}}}}, "charges_with_no_value": {"+1": "In r²SCAN an electron lies in the film, away from the guest, in most or all of the cells."}, "doubts": ["Some of these results are doubtful; see the notes after them."], "notes_on_the_results": {"doubts": ["At charge 0 in cell 2, in PBEsol, an electron lies in the film, away from the guest.", "At charge 0 in cell 2, the film ends 0.13 eV lower in r²SCAN once the guest is taken out again, and that gain isn't counted.", "At charge +2 in cell 1, the film ends 0.13 eV lower in r²SCAN once the guest is taken out again, and that gain isn't counted.", "At charge +2 in cell 2, the film ends 0.13 eV lower in r²SCAN once the guest is taken out again, and that gain isn't counted."]}, "run_times": ["the guest's starting places, by geometry alone, 3 runs: 16 to 17 s each on 4 vCPUs (Intel Xeon).", "relaxations with a learned potential, and not DFT, 18 runs (109 atoms): 5 to 21 s each on one shared H100.", "relaxations at each charge, in r²SCAN at the searches' cutoff, in our DFT code, 3 runs (109 atoms): 836 to 1,675 s each on 8 vCPUs (Intel Xeon).", "single points in r²SCAN, then r²SCAN+rVV10, then PBEsol, with the search for lower states, in our DFT code, 12 runs (108 to 109 atoms): 38 to 417 s each on 8 vCPUs (AMD EPYC, AMD EPYC 9755, Intel Xeon).", "single points in HSE06, then DD-PBE0, with the search for lower states, in our DFT code, 3 runs (108 atoms): 12 to 17 s each on one H200.", "relaxations at each charge, in r²SCAN at the searches' cutoff, in our DFT code, 2 runs (109 atoms): 72 to 129 s each on 4 vCPUs (AMD EPYC 9755).", "single points in HSE06, then DD-PBE0, with the search for lower states, in our DFT code, 9 runs (109 atoms): 12 to 33 s each on one H100.", "relaxations of the film with the guest taken out, in r²SCAN at the searches' cutoff, in our DFT code, 3 runs (108 atoms): 142 to 364 s each on 4 vCPUs (AMD EPYC 9755, Intel Xeon).", "single points in r²SCAN, with the search for lower states, in our DFT code, 3 runs (108 atoms): 86 to 289 s each on 8 vCPUs (AMD EPYC 9755, Intel Xeon).", "the free atom in r²SCAN, in our DFT code (1 atoms): 42 s on 8 vCPUs (AMD EPYC).", "the free atom in r²SCAN+rVV10, in our DFT code (1 atoms): 44 s on 8 vCPUs (AMD EPYC).", "the free atom in PBEsol, in our DFT code (1 atoms): 8 s on 8 vCPUs (AMD EPYC).", "the free atom in HSE06, in our DFT code (1 atoms): 36 s on 8 vCPUs (AMD EPYC).", "the free atom in DD-PBE0, in our DFT code (1 atoms): 29 s on 8 vCPUs (AMD EPYC).", "the guest's own crystal, relaxed in r²SCAN, in our DFT code (1 atoms): 41 s on 8 vCPUs (AMD EPYC).", "the guest's own crystal, relaxed in r²SCAN+rVV10, in our DFT code (1 atoms): 44 s on 8 vCPUs (AMD EPYC).", "the guest's own crystal, relaxed in PBEsol, in our DFT code (1 atoms): 12 s on 8 vCPUs (AMD EPYC)."]}